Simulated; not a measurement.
{"formula": "Co3NiGa4", "space_group": "P4/mmm", "property": "orbital make-up of the electronic states", "method": {"name": "r²SCAN, with Löwdin's projections of the states", "program": "our DFT code", "known_error": "In our tests on 61 crystals, our DFT code and VASP agreed within 0.05 eV on a centre and 1 point on a share nine times in ten, but another choice of orbitals often changes a share by 10 to 60% of itself, and typically moves a centre by 0.1 eV, or by 0.3 for an early metal's d and 0.7 for a metal's p."}, "notes": ["Our DFT code projects the states on free atoms' orbitals, made orthogonal by Löwdin's method, and our own script averages over energy, so counts and shares are approximate.", "A shell's centre is the mean energy of the middle 80% of its filled states, over all its element's atoms, and its marks are the means around their 10% and 90% points. Its count includes its share of the bonds, so a formally empty shell has one too.", "Energies are from the Fermi level, and states are counted down to −12 eV, or −17 for Ga 4s and Ga 4p. A shell may have gaps between its marks, so its centre is a mean and needn't be a level. Weight in a distant band can pull a mark far out, and the centre too.", "Densities of states are of both spins, and are converged to about 5%, except beside narrow peaks and in dips. Those at the Fermi level are averaged over about 0.1 eV, so beside a steep edge they take in its tail.", "The rest of the states lies in shells that aren't named, such as most elements' outer s, or in no orbital, as between the atoms. Most metals' empty p shells aren't projected on, so their neighbours' counts and shares take in part of that weight.", "The remaining notes are on the crystal's structure and ground state.", "r²SCAN puts the magnetic metals Cr, Fe and Co too low in energy beside many of their compounds, so one that has been made can seem unstable, most of all where that element is among its competing phases.", "r²SCAN can give a metal moments that are too large, or that the real one lacks, and can choose the wrong order."], "caution": "The crystal's structure or ground state is in some doubt; see the notes after the results.", "values": {"filled_shells": {"Co 3d": {"electrons_per_atom": 8.0, "centre_eV": -1.94, "lower_mark_eV": -4.0, "upper_mark_eV": -0.8}, "Ni 3d": {"electrons_per_atom": 8.9, "centre_eV": -2.32, "lower_mark_eV": -4.0, "upper_mark_eV": -1.2}, "Ga 4s": {"electrons_per_atom": 1.0, "centre_eV": -7.9, "lower_mark_eV": -11.0, "upper_mark_eV": -4.5}, "Ga 4p": {"electrons_per_atom": 2.4, "centre_eV": -4.75, "lower_mark_eV": -9.4, "upper_mark_eV": -1.5}}, "states_at_the_fermi_level_per_eV_per_atom": 0.36, "mean_states_per_eV_per_atom_in_ranges_from_the_fermi_level": {"−1.5 to 0 eV": 1.0, "−0.3 to 0 eV": 0.37, "0 to 0.3 eV": 0.33, "0 to 1.5 eV": 0.42}, "shares_at_the_fermi_level_percent": {"Co 3d": 53, "Ga 4p": 21, "Ni 3d": 17, "Ga 4s": 3, "the rest": 7}, "states_at_the_fermi_level_per_eV_per_atom_of_its_element": {"Co 3d": 0.51, "Ni 3d": 0.47, "Ga 4s": 0.02, "Ga 4p": 0.15}}, "structure": {"cell": {"a": 2.868, "c": 11.445}, "sites": [["Co", "1a", 0, 0, 0], ["Co", "2g", 0, 0, 0.2513], ["Ni", "1b", 0, 0, 0.5], ["Ga", "2h", 0.5, 0.5, 0.1245], ["Ga", "2h", 0.5, 0.5, 0.3735]], "relaxed_in": "r²SCAN", "starting_structure": "a calculated one from the Alexandria database"}, "ground_state": {"method": "r²SCAN", "program": "our DFT code", "energy_above_hull_meV_per_atom": 19, "magnetic_order": "antiferromagnetic"}, "notes_on_the_results": {"notes": ["Within 1.5 eV of the Fermi level the density of states, per eV and atom and averaged over about 0.1 eV, is highest (1.99) at the lower end of that range. Within 1.5 eV of the Fermi level it is lowest (0.28) at the upper end of that range.", "The remaining notes are on the crystal's structure and ground state.", "In its magnetic order, a distortion strains the crystal by up to 1.8%, which is averaged out in the structure that is given."]}, "run_times": {"this_property": ["Our DFT code, r²SCAN single point with density of states (16 atoms, 252 k-points, 1,584-point k-mesh for the density of states, spin-polarised): 2.1 min on 16 vCPUs (AMD EPYC)."]}}